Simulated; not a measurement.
{"formula": "Sr6TiO8", "space_group": "Fm-3m", "property": "point defect", "of": {"defect": "Li on Sr's site"}, "method": {"name": "DD-RSH-CAM supercell at one k-point, with the atoms held where r²SCAN left them after a search in PBEsol, and corrected for its size", "program": "VASP 6.6.1, with our DFT code for the band gap and the permittivities, and pydefect 0.10.1 for the correction", "known_error": "Four deep acceptors' levels were 0.4 to 1.2 eV deeper than measured."}, "notes": ["Charges from +1 to −1 were calculated, in a supercell of 60 atoms whose images lie 10.0 Å apart. There, at one mean-value k-point, away from Γ, VASP relaxed eleven defect structures with PBEsol, and then, with r²SCAN, the best at each charge that the defect held. A relaxation stops, often at its first step in the second functional, once it is predicted to gain under 4 meV more in the first or 8 meV in the second, and that gain is counted. One that runs out of steps may have up to 50 meV left. The size correction (after Kumagai and Oba) uses a static permittivity of 21.", "VASP then ran DD-RSH-CAM on four of the defect's structures and on the perfect cell, with the atoms held. Those are the states that were stable in r²SCAN or might become so, and the hybrid hasn't tested any other charge. The valence-band top is the perfect cell's highest level, moved by r²SCAN's step from its k-point to the true top, and the gap of 6.2 eV is DD-RSH-CAM's by our DFT code. DD-RSH-CAM's share of exact exchange falls from 100% at short range to 28% at long range, which is the inverse of the crystal's electronic permittivity, and is half way between at 0.4 Å. Where a band edge is made of d levels whose shell isn't full, DD-RSH-CAM's gap can be far too wide: by 1 to 3 eV in the monoxides from MnO to NiO (Liu et al., 2020, J. Phys.: Condens. Matter 32, 015502). In our tests it is 0.7 eV too wide in TiO₂, whose shell is empty, and in LiCoO₂, whose cobalt has no moment, it is 6.5 eV where HSE06 gives 4.2.", "This Li has no valence electron left to give once the defect's charge is −1, so at +1 the further holes are on the host's atoms. Only the nearest neighbours are listed, so longer bonds may be left out.", "The remaining notes are on the crystal's structure and ground state.", "In a wide-gap oxide of Ti, V, Nb, Ta, Mo or W, the gap in r²SCAN is typically 0 to 15% below the measured edge of absorption, by our tests."], "caution": "Some of these results are doubtful; see the notes after them.", "structure": {"cell": {"a": 10.024}, "sites": [["Sr", "24d", 0, 0.25, 0.25], ["Ti", "4a", 0, 0, 0], ["O", "8c", 0.25, 0.25, 0.25], ["O", "24e", 0.203, 0, 0]], "relaxed_in": "r²SCAN", "starting_structure": "a guess, made by putting other elements into a structure that a learned potential had relaxed, and scaling its cell"}, "values": {"host_band_gap_eV": 6.24, "stable_charges": [1, -1], "further_charges_may_be_stable": true, "transition_levels": [{"charges": "+1/-1", "above_valence_band_eV": 2.25, "below_conduction_band_eV": 3.99}]}, "ground_state": {"method": "r²SCAN", "program": "our DFT code", "energy_above_hull_meV_per_atom": 74, "magnetic_order": "none"}, "notes_on_the_results": {"notes": ["As the Fermi level rises through the gap, the defect's charge goes from +1 to −1. (+1/−1) lies 2.25 eV above the valence-band top and 3.99 eV below the conduction-band bottom. It takes more than one electron at once, but there the charge 0 lies 0.09 eV higher, so near that a negative U isn't shown.", "Counting from the valence-band top, the study from r²SCAN's energies, in HSE06's gap of 4.7 eV, has (+1/0) unsettled at 0.75 eV; (0/−1) at 1.10 eV. That puts (0/−1) 3.64 eV below HSE06's conduction-band bottom. That study's energy at a charge of 0 isn't plain r²SCAN's, whose self-interaction tends to spread a carrier. The trapped hole's energy is taken from its orbital, as calculated in the same structure without that carrier.", "At a charge of −1, it has 3 O at 1.95 to 2.18 Å, where Sr had 6 O at 2.51 to 2.55 Å (of which 3 O are now 3.03 to 3.37 Å away), and lies 0.8 Å off the site. At a charge of +1, it has 4 O at 1.95 to 2.31 Å, where Sr had 6 O at 2.51 to 2.55 Å (of which 2 O are now 3.14 to 3.53 Å away), and lies 0.8 Å off the site, and one O atom has moved 2.6 Å off its site, and two O have formed a bond of 1.49 Å.", "At a charge of +1, DD-RSH-CAM leaves a force of 1.4 eV/Å, net of any in the perfect cell, on an atom, so that state might gain up to some tenths of an eV by relaxing. With self-interaction taken out, the study in r²SCAN traps a hole 1.10 eV from the valence-band top, at a charge of 0. Methods can differ by half an eV or more on such a carrier, even on one structure."]}, "run_times": {"this_property": ["Our DFT code, r²SCAN DFPT permittivity and Born charges with their ground state (15 atoms, 4×4×4 k-mesh, further k-points of its own for the field's response): 9 s on 16 vCPUs (AMD EPYC).", "Our DFT code, RPA@r²SCAN dielectric matrix at one q-point with its ground state (15 atoms, 4 k-points, 1,051 empty bands, 150 eV screening cutoff): 16 s on 16 vCPUs (AMD EPYC).", "Our DFT code, DD-RSH-CAM single point (15 atoms, 3×3×3 k-mesh): 15 s on 16 vCPUs (AMD EPYC).", "Our DFT code, DD-RSH-CAM's screened stand-in single point with band energies (15 atoms, 3×3×3 k-mesh, bands at 1 k-point): 21 s on 16 vCPUs (AMD EPYC).", "Our DFT code, r²SCAN single point (15 atoms, 4×4×4 k-mesh): 6 s on 4 vCPUs (AMD EPYC).", "Our DFT code, HSE06 single point with band energies (15 atoms, 3×3×3 k-mesh, bands at 1 k-point): 20 s on 16 vCPUs (AMD EPYC).", "Our DFT code, r²SCAN single point with band energies (15 atoms, 4×4×4 k-mesh, bands at 4 k-points): 7 s on 4 vCPUs (AMD EPYC).", "Our DFT code, r²SCAN DFPT Γ-point phonons, permittivity and Born charges with their ground state (15 atoms, 4×4×4 k-mesh, further k-points of its own for the field's response): 46 s on 16 vCPUs (AMD EPYC).", "pydefect, finite-size charge corrections, 23 runs: 2 to 5 s each on 4 vCPUs (AMD EPYC), summing to 65 s.", "Its runs, timed or not, include those on the perfect crystal, and the semilocal search for the defect's structures."]}}